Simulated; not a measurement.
{"formula": "YbAlB4", "space_group": "Pbam", "property": "Bader charges", "method": {"name": "r²SCAN, with Bader's analysis of the density", "program": "our DFT code", "known_error": "In our tests on over 100 crystals, our DFT code's and VASP's mean charges of an element differed by 0.01 e in the median, and by about 0.3 e at most, in perchlorates, where our DFT code's match a calculation with all the electrons."}, "notes": ["Sites are numbered by element in the order of the structure's list, and are given only where an element's atoms differ by 0.05 e or more.", "A Bader charge is not an oxidation state: in a salt it's usually smaller, and in an alloy it also counts how the atoms share the space.", "Our own script averages the atoms' charges, and gives any maximum of the density on a bond between two like atoms of a non-metal or metalloid to those atoms.", "Electrons between the atoms, as in an electride, count as an atom's unless the density has a maximum there.", "The values leave out spin–orbit coupling.", "The remaining notes are on the crystal's structure and ground state.", "r²SCAN binds trivalent Yb too weakly, by about 0.6 eV for each Yb atom beyond its usual error, and divalent YbCl₂ by 0.4, in our tests against measurement. It also puts Yb's filled 4f levels too high, which narrows the gap of a compound of divalent Yb or closes it."], "structure": {"cell": {"a": 5.944, "b": 11.509, "c": 3.472}, "sites": [["Yb", "4g", 0.129, 0.1504, 0], ["Al", "4g", 0.1399, 0.409, 0], ["B", "4h", 0.0263, 0.6931, 0.5], ["B", "4h", 0.1143, 0.5472, 0.5], ["B", "4h", 0.1327, 0.9692, 0.5], ["B", "4h", 0.2085, 0.8122, 0.5]], "relaxed_in": "r²SCAN", "starting_structure": "a measured one from the Crystallography Open Database"}, "values": {"mean_charges_e": {"Yb": 1.48, "Al": 2.24, "B": -0.93}, "charges_of_unlike_sites_e": {"B1": -0.82, "B2": -1.1, "B3": -0.8, "B4": -0.99}, "mean_basin_volumes_Å3": {"Yb": 12.8, "Al": 4.5, "B": 10.5}}, "ground_state": {"method": "r²SCAN", "program": "our DFT code", "energy_above_hull_meV_per_atom": 0, "magnetic_order": "none"}, "notes_on_the_results": {"notes": ["The remaining notes are on the crystal's structure and ground state.", "Spin–orbit coupling takes the ground state's density of states at the Fermi level from 0.31 to 0.46 per eV per atom."]}, "run_times": {"this_property": ["Our DFT code, r²SCAN single point with Bader charges (24 atoms, 360 k-points): 22 s on 16 vCPUs (AMD EPYC)."]}}